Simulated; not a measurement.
{"formula": "SiS", "space_group": "Cmc2_1", "property": "Raman spectrum", "method": {"name": "harmonic modes at Γ, from force constants by displacements in r²SCAN+rVV10, and Born charges and Raman tensors by perturbation theory in r²SCAN, with Placzek's formula for a powder's areas at 532 nm and 300 K, off resonance", "program": "The DFT code, with our own scripts for the modes, their symmetries and their areas", "known_error": "In our tests on 40 insulators, half of 110 measured Raman lines were met within 1.4%, and nine in ten within 7%."}, "notes": ["Strongest means of largest area. Widths aren't calculated, and a narrow line may stand taller.", "Only a few kinds of bond are examined in naming a mode's motion, so it may also stretch others.", "Polar modes are given at their transverse frequencies, with only the Raman area that is scattered within about 15 cm⁻¹ of those. Their longitudinal and oblique waves scatter at other frequencies, and are left out of the lines, the total and the shares.", "Stability away from Γ wasn't calculated."], "caution": "Some of these results are doubtful; see the notes after them.", "values": {"lines_allowed_by_symmetry": 9, "strongest_line_cm-1": null, "strongest_line_percent_of_area": null, "strongest_line_efficiency_1e-9_per_cm_per_sr": null, "total_efficiency_1e-9_per_cm_per_sr": null, "lines": [{"frequency_cm-1": 53, "symmetry": "A1", "area_percent_of_strongest": null, "kinetic_energy_and_motion": "Si 53%, S 47%"}, {"frequency_cm-1": 119, "symmetry": "B2", "area_percent_of_strongest": null, "kinetic_energy_and_motion": "S 98%"}, {"frequency_cm-1": 182, "symmetry": "A2", "area_percent_of_strongest": null, "kinetic_energy_and_motion": "S 56%, Si 44%"}, {"frequency_cm-1": 253, "symmetry": "A1", "area_percent_of_strongest": null, "kinetic_energy_and_motion": "S 75%, Si 25%"}, {"frequency_cm-1": 464, "symmetry": "A2", "area_percent_of_strongest": null, "kinetic_energy_and_motion": "Si 56%, S 44%; stretches Si–S"}, {"frequency_cm-1": 470, "symmetry": "B1", "area_percent_of_strongest": null, "kinetic_energy_and_motion": "Si 53%, S 47%; stretches Si–S"}, {"frequency_cm-1": 521, "symmetry": "B2", "area_percent_of_strongest": null, "kinetic_energy_and_motion": "Si 68%, S 32%"}, {"frequency_cm-1": 539, "symmetry": "B2", "area_percent_of_strongest": null, "kinetic_energy_and_motion": "Si 83%, S 17%"}, {"frequency_cm-1": 596, "symmetry": "A1", "area_percent_of_strongest": null, "kinetic_energy_and_motion": "Si 75%, S 25%; stretches Si–S"}], "optical_modes_by_where_symmetry_allows_them": {"Raman": "2A2", "Raman and infrared": "3A1 + B1 + 3B2"}, "mean_electronic_permittivity": 7.1}, "structure": {"cell": {"a": 3.315, "b": 13.579, "c": 3.934}, "sites": [["Si", "4a", 0, 0.0483, 0], ["S", "4a", 0, 0.3506, 0.4758]], "relaxed_in": "r²SCAN+rVV10", "starting_structure": "a calculated one from the Alexandria database"}, "ground_state": {"method": "r²SCAN+rVV10", "program": "dft", "energy_above_hull_meV_per_atom": 76, "magnetic_order": "none"}, "notes_on_the_results": {"notes": ["In r²SCAN+rVV10 the least direct gap is only 0.48 eV, under our limit of 0.7 eV, below which a response of third order depends strongly on the gap, and may not be converged. So the lines' areas are unsettled, and nothing that rests on them counts as a value.", "By the unsettled areas, the line of largest area, at 53 cm⁻¹ and of symmetry A1, has an efficiency of 517267 × 10⁻⁹ per cm and steradian, and 96% of the area of all the transverse lines. Together, they have 537406 × 10⁻⁹ per cm and steradian.", "With a least direct gap of only 0.48 eV in r²SCAN+rVV10, the Raman strengths are rough, and in our test a gap of 1.2 eV gave ZnO the wrong strongest line. They grow fast as a gap narrows, so any error in the gap shows in them, and a laser of 2.33 eV that is near the real gap, or above it, gives other strengths, by resonance.", "The remaining notes are on the crystal's structure and ground state.", "In r²SCAN+rVV10, a gap as narrow as this crystal's is often half the real one, or less."]}, "run_times": {"this_property": ["r²SCAN+rVV10 finite-difference Γ-point phonons with their ground state (4 atoms, 450 k-points): 23 s on 16 vCPUs (AMD EPYC).", "r²SCAN DFPT permittivity and Born charges with their ground state (4 atoms, 450 k-points, further k-points of its own for the field's response): 18 s on 16 vCPUs (AMD EPYC).", "r²SCAN DFPT Raman tensors and χ⁽²⁾ with their ground state (4 atoms, 294 k-points, 2,366-point k-mesh for the density and further k-points of its own for the field's response): 65 s on 16 vCPUs (Intel Xeon).", "Together these used 28 vCPU-minutes."]}}